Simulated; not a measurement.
{"formula": "SrCaRhP", "space_group": "Amm2", "property": "band gap", "method": {"name": "HSE06, without phonons or spin–orbit coupling", "program": "dft", "known_error": "In our tests HSE06 closed several narrow gaps, of up to 0.3 eV, and an optical one of 0.75 eV. A zero can also be false where the real crystal has a lower symmetry."}, "values": {"band_gap_eV": 0.0}, "structure": {"cell": {"a": 4.444, "b": 4.521, "c": 9.647}, "sites": [["Sr", "2a", 0, 0, 0], ["Ca", "2b", 0.5, 0, 0.2938], ["Rh", "2a", 0, 0, 0.6938], ["P", "2b", 0.5, 0, 0.6119]], "relaxed_in": "r²SCAN", "starting_structure": "a calculated one from the Alexandria database"}, "ground_state": {"method": "r²SCAN", "program": "dft", "energy_above_hull_meV_per_atom": 90, "band_gap_eV": 0.0, "magnetic_order": "none"}, "notes_on_the_results": {"notes": ["The valence and conduction bands overlap, by at least 0.05 eV."]}, "run_times": {"this_property": ["HSE06 single point with band energies (4 atoms, 162 k-points, bands at 11 k-points): 23 s on 16 vCPUs (AMD EPYC)."]}}